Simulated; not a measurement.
{"formula": "Cs4TlCa3Br12", "space_group": "Im-3m", "property": "Bader charges", "method": {"name": "r²SCAN+rVV10, with Bader's analysis of the density", "program": "our DFT code", "known_error": "In our tests on over 100 crystals, our DFT code's and VASP's mean charges of an element differed by 0.01 e in the median, and by about 0.3 e at most, in perchlorates, where our DFT code's match a calculation with all the electrons."}, "notes": ["Sites are numbered by element in the order of the structure's list, and are given only where an element's atoms differ by 0.05 e or more.", "A Bader charge is not an oxidation state: in a salt it's usually smaller, and in an alloy it also counts how the atoms share the space.", "Our own script averages the atoms' charges, and gives any maximum of the density on a bond between two like atoms of a non-metal or metalloid to those atoms.", "The values leave out spin–orbit coupling.", "The remaining notes are on the crystal's structure and ground state.", "r²SCAN+rVV10 can choose the wrong magnetic order, or give one to a crystal that really has none."], "caution": "The crystal's structure or ground state is in some doubt; see the notes after the results.", "values": {"mean_charges_e": {"Cs": 0.88, "Tl": 0.93, "Ca": 1.55, "Br": -0.76}, "charges_of_unlike_sites_e": {"Br1": -0.81, "Br2": -0.7}, "mean_basin_volumes_Å3": {"Cs": 42.3, "Tl": 22.6, "Ca": 13.2, "Br": 41.9}}, "structure": {"cell": {"a": 11.383}, "sites": [["Cs", "8c", 0.25, 0.25, 0.25], ["Tl", "2a", 0, 0, 0], ["Ca", "6b", 0, 0.5, 0.5], ["Br", "12d", 0.25, 0, 0.5], ["Br", "12e", 0.2533, 0, 0]], "relaxed_in": "r²SCAN+rVV10", "starting_structure": "a calculated one from the Alexandria database"}, "ground_state": {"method": "r²SCAN+rVV10", "program": "our DFT code", "energy_above_hull_meV_per_atom": 40, "magnetic_order": "antiferromagnetic", "kind_of_order_is_decided_in_this_method": false}, "notes_on_the_results": {"notes": ["The remaining notes are on the crystal's structure and ground state.", "The ground state's band edges weren't searched for again with spin–orbit coupling, so its gap with that may be too wide.", "In r²SCAN+rVV10, a gap as narrow as this crystal's is often half the real one, or less.", "By the formula's charges, its Tl has a partly filled s shell, so in the real crystal those ions may split into two valences, and have no moments. In our tests the lowest forms of BaBiO₃, SrBiO₃ and BiO₂ had two Bi sites and no moments."]}, "run_times": {"this_property": ["Our DFT code, r²SCAN+rVV10 single point with Bader charges (40 atoms, 108 k-points, spin-polarised): 9.3 min on 16 vCPUs (Intel Xeon)."]}}